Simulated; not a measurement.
{"formula": "C11H12Cl2N2S2", "space_group": "Fdd2", "property": "band gap", "method": {"name": "HSE06, without phonons or spin–orbit coupling, but for the values that name the coupling", "program": "dft", "known_error": ""}, "notes": ["HSE06's band edges were sought on its k-mesh, at points where the ground state's bands lie at or near their edges, and where its own levels pointed to a narrower gap. So a place that symmetry doesn't fix is usually taken from those bands, and is only rough.", "Coordinates of k are in the reciprocal axes of the conventional cell."], "values": {"band_gap_eV": 3.81, "gap_type": "indirect", "valence_top_at": "near k = (0, 0, 0.44)", "conduction_bottom_at": "near k = (0.5, 0, 0)", "least_direct_gap_eV": 3.87, "least_direct_gap_at": "near k = (0.42, 0.08, 0.39)", "band_gap_with_spin_orbit_eV": 3.81}, "structure": {"cell": {"a": 17.205, "b": 18.915, "c": 7.837}, "sites": [["C", "8a", 0, 0, 0], ["C", "16b", 0.0193, 0.1494, 0.8444], ["C", "16b", 0.0253, 0.2181, 0.7881], ["C", "16b", 0.0821, 0.1031, 0.8195], ["C", "16b", 0.099, 0.4474, 0.9331], ["C", "16b", 0.1009, 0.379, 0.9883], ["H", "16b", 0.0113, 0.4542, 0.5812], ["H", "16b", 0.0205, 0.2429, 0.3033], ["H", "16b", 0.0345, 0.3665, 0.4057], ["H", "16b", 0.0497, 0.4698, 0.8676], ["H", "16b", 0.0499, 0.3467, 0.9674], ["H", "16b", 0.0975, 0.2921, 0.6651], ["N", "16b", 0.0901, 0.2405, 0.7084], ["S", "16b", 0.0877, 0.0153, 0.8799], ["Cl", "16b", 0.0839, 0.1203, 0.3031]], "relaxed_in": "r²SCAN+rVV10", "starting_structure": "a measured one from the Crystallography Open Database"}, "ground_state": {"method": "r²SCAN+rVV10", "program": "dft", "energy_above_hull_meV_per_atom": 206, "band_gap_eV": 3.03, "magnetic_order": "none"}, "notes_on_the_results": {"notes": ["Spin–orbit coupling doesn't change the gap in r²SCAN on this structure, and so is taken not to change HSE06's."]}, "run_times": {"this_property": ["HSE06 single point with band energies (58 atoms, 12 k-points, bands at 6 k-points): 72 s on 16 vCPUs (AMD EPYC).", "r²SCAN single point, 2 runs (58 atoms): 12 s (3×3×3 k-mesh) and 19 s (60 k-points) on 16 vCPUs (AMD EPYC).", "r²SCAN single point with band energies, 3 runs (58 atoms, 3×3×3 k-mesh): from 19 s (bands at 33 k-points) to 25 s (bands at 17 k-points) on 16 vCPUs (AMD EPYC), summing to 69 s.", "r²SCAN+SOC single point with band energies (58 atoms, 3×3×3 k-mesh, with a search for the band edges over many further k-points): 95 s on 16 vCPUs (AMD EPYC).", "Together these used 71 vCPU-minutes.", "Of these, the runs added for a study of the band edges with spin–orbit coupling (methods run: r²SCAN, r²SCAN+SOC) used 52 vCPU-minutes.", "A calculation may also rest on runs that weren't added for it."]}}